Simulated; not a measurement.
{"formula": "Se2S", "space_group": "C2", "property": "electronic permittivity and Born charges", "method": {"name": "HSE06 perturbation theory, with the ions held, on the structure from r²SCAN+rVV10", "program": "dft", "known_error": "In our tests of HSE06 on 19 crystals without moments, the electronic permittivity was typically 2% from the measured one, and at worst 35% too low."}, "notes": ["Those differ slightly, which adds to the error of any difference between the runs, and can by itself fail a check.", "The indices and the reflectance, at normal incidence, hold well below the gap and above the vibrations, and the polarisability is by Clausius and Mossotti's relation. A single permittivity is a mean over directions, and the single index and the reflectance follow from the mean electronic permittivity. The principal indices are listed lowest first, and the birefringence is their spread.", "Tensors have x along a and y in the plane of a and b, and a Born tensor is that of the atom at its site's listed position, with a row for each direction of the field.", "The structure's stability wasn't tested in HSE06.", "The remaining notes are on the crystal's structure and ground state.", "The gap in r²SCAN+rVV10 is typically 20 to 30% too narrow, by our tests."], "caution": "Some of these results are doubtful; see the notes after them.", "values": {"electronic_permittivity": 7.29, "refractive_index": 2.7, "principal_refractive_indices": [2.346, 2.515, 3.167], "birefringence": 0.821, "reflectance_below_the_gap": 0.211, "electronic_polarisability_Å3_per_formula_unit": 12.6, "electronic_permittivity_tensor": [[6.33, 0, -0.03], [0, 5.51, 0], [-0.03, 0, 10.0]], "born_charges_e": [{"site": "Se", "mean": 0.28, "tensor": [[0.38, 0.68, -0.12], [0.71, 0.07, 0.38], [-0.1, 0.74, 0.38]]}, {"site": "S", "mean": -0.55, "tensor": [[-0.76, 0, 0.24], [0, -0.14, 0], [0.21, 0, -0.76]]}]}, "structure": {"cell": {"a": 7.288, "b": 4.448, "c": 4.824, "beta": 90.69}, "sites": [["Se", "4c", 0.1148, 0, 0.3256], ["S", "2a", 0, 0.6933, 0]], "relaxed_in": "r²SCAN+rVV10", "starting_structure": "a calculated one from the Alexandria database"}, "ground_state": {"method": "r²SCAN+rVV10", "program": "dft", "energy_above_hull_meV_per_atom": 35, "magnetic_order": "none"}, "notes_on_the_results": {"notes": ["The field's k-mesh was a little too coarse. So HSE06's response is corrected by two thirds of the change that r²SCAN shows from that mesh to a converged one, since HSE06's electronic permittivity changed by about that share in our tests. Uncorrected, the mean electronic permittivity is 7.19.", "Where the gap without exact exchange is narrow or closed, as it is here, HSE06's electronic permittivity can be far off."]}, "run_times": {"this_property": ["HSE06 single point (3 atoms, 60 k-points): 7 s on 16 vCPUs (AMD EPYC).", "HSE06 DFPT permittivity and Born charges with their ground state, 2 runs (3 atoms): 2.9 min (60 k-points) and 10 min (240 k-points) on 16 vCPUs (AMD EPYC).", "r²SCAN DFPT permittivity and Born charges with their ground state (3 atoms, 240 k-points): 71 s on 4 vCPUs (AMD EPYC).", "r²SCAN DFPT permittivity and Born charges with their ground state (3 atoms, 180 k-points, further k-points of its own for the field's response): 40 s on 4 vCPUs (AMD EPYC).", "Together these used 3.6 vCPU-hours."]}}